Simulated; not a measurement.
{"formula": "Rb2Mg3Br8", "space_group": "C2/m", "property": "spin–orbit splittings at the band edges", "method": {"name": "r²SCAN with spin–orbit coupling", "program": "dft", "known_error": "In our tests on 11 semiconductors with no atom heavier than tellurium, r²SCAN's split-off energies were typically 5% under the measured ones (in Carrier and Wei, arXiv:cond-mat/0403409), while its gaps are usually too narrow, and its spin splittings have had only one test against measurement (Sakano et al., arXiv:1205.3005)."}, "notes": ["The bands, and so the gap, were made self-consistent with spin–orbit coupling, with no atom moved.", "The crystal has an inversion, which with time reversal keeps every level twofold, so no band's spins are split.", "The remaining notes are on the crystal's structure and ground state.", "The gap of a halide in r²SCAN+rVV10 is typically 25 to 35% too narrow, by our tests."], "structure": {"cell": {"a": 16.316, "b": 7.903, "c": 6.853, "beta": 107.03}, "sites": [["Rb", "4i", 0.2598, 0, 0.8306], ["Mg", "2a", 0, 0, 0], ["Mg", "4h", 0, 0.2608, 0.5], ["Br", "4i", 0.0954, 0, 0.3964], ["Br", "4i", 0.3962, 0, 0.5538], ["Br", "8j", 0.0925, 0.2362, 0.8896]], "relaxed_in": "r²SCAN+rVV10", "starting_structure": "a calculated one from the Alexandria database"}, "values": {"r²SCAN_gap_without_the_coupling_eV": 4.65, "r²SCAN_gap_with_the_coupling_eV": 4.57, "valence_top_at": "Γ", "conduction_bottom_at": "Γ", "valence_spin_splitting_meV": 0, "valence_spin_splitting_coefficient_α_eV_Å": 0, "conduction_spin_splitting_meV": 0, "conduction_spin_splitting_coefficient_α_eV_Å": 0}, "ground_state": {"method": "r²SCAN+rVV10", "program": "dft", "energy_above_hull_meV_per_atom": 37, "magnetic_order": "none"}, "notes_on_the_results": {"notes": ["Without the coupling, neither edge is a threefold level that lies clear of the other bands, so no split-off energy is given."]}, "run_times": {"this_property": ["r²SCAN single point (13 atoms, 24 k-points): 8 s on 4 vCPUs (AMD EPYC).", "r²SCAN single point (13 atoms, 120 k-points): 13 s on 16 vCPUs (AMD EPYC).", "r²SCAN single point with band energies, 2 runs (13 atoms, 24 k-points): 6 s (bands at 79 k-points) and 6 s (bands at 35 k-points) on 16 vCPUs.", "r²SCAN+SOC single point with band energies (13 atoms, 24 k-points, with a search for the band edges over many further k-points): 17 s on 16 vCPUs (Intel Xeon).", "Together these used 12 vCPU-minutes."]}}